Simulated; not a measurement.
{"material": "amorphous In₈₉Sn₁₁ oxide", "family": "amorphous oxide semiconductors", "design": {"base": "In", "second": "Sn", "second_percent": 11, "third": null, "third_percent": 0, "fourth": null, "fourth_percent": 0}, "nominal_atomic_percent": {"In": 34.83, "O": 60.86, "Sn": 4.31}, "method": "The learned potential PET-MAD-S 1.6 cooled 6 melts of about 98 atoms (starting temperature 3000 to 3500 K) at 70 to 230 K/ps, with its pressure corrected to DFT's, to 45% of their starting temperature, and then to 300 K in a few ps. r²SCAN+rVV10 then relaxed each glass's atoms and volume at 0 K. Springs kept the hot anions from pairing. So fast a quench leaves more disorder than a real glass has, and the composition may really crystallise or unmix. VASP then calculated the cells in r²SCAN+rVV10 at one k-point, without spin. A cell counts as relaxed if no force is over 0.15 eV/Å. A learned potential proposes how the ions follow a strain or a field, and directions in which it slides are pinned. That can leave one cell's modulus a fifth too high. The moduli are Voigt's averages, an upper bound. Neighbours are counted within 1.32 times the cation's usual distance to its three nearest anions, and their means are over the cations. The mean bond length averages each kind of bond's median. The formation energy is from the elements' crystals and molecules, whose runs had their own cutoff and k-meshes, with no correction. The electrons' responses are plain r²SCAN's. ε∞ is from our DFT code, by perturbation theory on a 3×3×3 mesh, with the cells as VASP had relaxed them. The ions' part of κ is VASP's, with Born charges from a finite field at one k-point. The spectrum is VASP's, of independent electrons on a 3×3×3 mesh, with the empty bands raised by HSE06's shift. Tauc's line is fitted where α is 30,000 to 200,000 per cm, and no gap is given where it ends well below the cells' lowest transitions. The index is at 633 nm, from our DFT code's ε∞, with that spectrum's dispersion.", "check_against_measurements": {"summary": "Against measurements on dense films and bulk glasses of oxides and oxynitrides, this method's mean error, and its root-mean-square error in a change, were: density 1% low and 5% (45 cases); Young's modulus 18% low and 21% (29 cases); index 1% high and 3% (34 cases); dielectric constant κ 3% low and 37% (76 cases); Tauc gap 13% low and 23% (31 cases, and 1 with no value). Over amorphous materials of all sorts, they were 1% high and 2% for 50 bond lengths, and 1% high and 13% for 53 coordination numbers. No formation energy or thermal conductivity was compared. Those cases had ε∞ from VASP's finite field at one k-point, so the index and κ with our DFT code's ε∞ haven't been compared with measurements.", "properties": {"density": {"bar": "met", "least_change_taken_as_resolved": "12%"}, "Young's modulus": {"bar": "missed, with an error in a change of 21% (23% among films), against a bar of 11% and 64% for predicting no change", "least_change_taken_as_resolved": "26%"}, "refractive index": {"bar": "missed, with an error in a change of 4.1% among films, against a bar of 3.5% and 19% for predicting no change", "least_change_taken_as_resolved": "7%"}, "dielectric constant κ": {"bar": "missed, with an error in a change of 37% (45% among films), against a bar of 15% and 90% for predicting no change", "least_change_taken_as_resolved": "57%"}, "mean bond length": {"bar": "missed, with an error in a change of 2.7% among films, against a bar of 2% and 22% for predicting no change", "least_change_taken_as_resolved": "4%"}, "mean coordination number": {"bar": "missed, with an error in a change of 13% (15% among films), against a bar of 10% and 69% for predicting no change", "least_change_taken_as_resolved": "17%"}}}, "density_g_per_cm3": {"mean": 6.805, "standard_error": 0.033, "cells": 6}, "youngs_modulus_gpa": {"mean": 107.238, "standard_error": 2.768, "cells": 6}, "refractive_index": {"mean": 2.202, "standard_error": 0.005, "cells": 4}, "static_dielectric_constant": {"mean": 15.893, "standard_error": 0.564, "cells": 4}, "mean_coordination": {"mean": 5.628, "standard_error": 0.022, "cells": 6}, "mean_bond_length_angstrom": {"mean": 2.147, "standard_error": 0.002, "cells": 6}, "formation_energy_ev_per_atom": {"mean": -1.778, "standard_error": 0.002, "cells": 6}, "reuss_lower_bound_on_youngs_modulus_gpa": 93.309, "neighbours": {"In": {"O": {"number": 5.607, "median_distance_angstrom": 2.158}}, "O": {"In": {"number": 3.217, "median_distance_angstrom": 2.158}, "Sn": {"number": 0.404, "median_distance_angstrom": 2.064}}, "Sn": {"O": {"number": 5.8, "median_distance_angstrom": 2.064}}}, "notes_on_the_results": {"remarks": ["2 of the 6 melts showed Bragg peaks at first, and ended amorphous only when cooled again, faster.", "HSE06's highest filled and lowest empty levels at Γ, which may be a defect's, lie 2.22, 2.00, 1.79, 2.08 eV apart in the cells. It puts the six levels on each side of the gap 1.06 eV further apart, on average, than r²SCAN does.", "No Tauc gap is given, since the fitted line ends below the cells' lowest transitions.", "The cells' own indices are 2.188, 2.212, 2.205, 2.202, and those cells' mean density is 6.792 g/cm³."]}, "run_times": ["melt and quench on the learned potential PET-MAD-S 1.6 (102 atoms): 4,079 s on 16 vCPUs (AMD EPYC).", "r²SCAN response to a field in our DFT code, 4 runs (97 to 102 atoms): 28 to 39 s each on one H100."]}